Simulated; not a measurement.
{"formula": "MoF4", "space_group": "Fmmm", "property": "magnetocrystalline anisotropy and orbital moments", "method": {"name": "r²SCAN with spin–orbit coupling, in the projected form, by second variation, and then self-consistently", "program": "dft", "known_error": "Our tests hardly cover such a crystal, and so don't give its error. r²SCAN has no unique form for spins that can tilt. On 60 random magnets with small cells, in the DFT code but with older PAW data and coarser k-meshes, the spin–orbit part in its multicollinear form, which we trust less, differed from the projected form's by a median of 21%, and had the other sign for 6."}, "notes": ["With 4d and 5d ions we have set three insulators against measurements, whose sizes are uncertain by a factor of two or three. For SrRu₂O₆ and NaOsO₃ r²SCAN gave the measured easy axis, but a smaller size, by up to about five times, or fifteen with canting left out. For (NH₄)₂ReF₆, with rubidium standing in for its ammonium, it gave about twice the size that a powder's susceptibility suggests, and the other sign.", "An element's sites are numbered as they come in the structure.", "The remaining notes are on the crystal's structure and ground state.", "r²SCAN+U+rVV10 can choose the wrong magnetic order, or give one to a crystal that really has none.", "With a U, an order of the d orbitals can distort a crystal far more than it really does."], "caution": "Some of these results are doubtful; see the notes after them.", "values": {"anisotropy_constant_MJ_per_m3": 4.93, "anisotropy_energy_meV_per_magnetic_atom": 1.9, "easy_axis": "c", "hard_axis": "b", "direction_is_clear_of_the_known_error": null, "orbital_moments_μB": {"spins along c": {"Mo": -0.19, "F2": -0.018}, "spins along a": {"Mo": -0.075, "F2": -0.001}}}, "structure": {"cell": {"a": 5.615, "b": 5.776, "c": 7.725}, "sites": [["Mo", "4a", 0, 0, 0], ["F", "8e", 0.25, 0.25, 0], ["F", "8i", 0, 0, 0.2434]], "relaxed_in": "r²SCAN+U+rVV10 (U = 2.7 eV on Mo)", "starting_structure": "a calculated one from the Open Quantum Materials Database"}, "ground_state": {"method": "r²SCAN+U+rVV10", "program": "dft", "energy_above_hull_meV_per_atom": 42, "magnetic_order": "antiferromagnetic"}, "notes_on_the_results": {"notes": ["In the calculated order, spins are opposed in all of the Mo–Mo pairs at 4.03 Å and in all at 4.77 Å. The real crystal's pattern can be another.", "These values may be far off, even in sign, since it is an insulator whose Mo has 2 of one spin's d orbitals, and none of the other's, over 80% full.", "Spin–orbit coupling is added to the collinear state by second variation, and then self-consistently. In r²SCAN the spin moments within atomic spheres are Mo ±0.98, F2 ±0.03 μB. This calculation leaves out the U, so its moments and gap differ from the ground state's. Without spin–orbit coupling, and on a rough k-mesh, the gap is about 0.2 eV. With the coupling, the narrowest in the self-consistent runs is 0.22 eV.", "The easiest direction comes out as c. Spins along a cost 1.93 meV per magnetic atom more, and along b, the hardest, 4.07. The barrier between the first two is K = 4.93 MJ/m³.", "In meV per magnetic atom, the energy along a less that along c is made of +1.91 from spin–orbit coupling in second variation, +0.01 from making it self-consistent and +0.01 from the dipolar fields between the atoms (without a sample's shape). Half the change in each element's spin–orbit energy is Mo +1.61, F +0.22. That splits what two elements cause together equally between them, and would add up to the first part if second order were exact.", "Orbital moments are means over a site's atoms, projected on orthogonalised (Löwdin) atomic orbitals, in second variation, and positive where parallel to the atom's spin.", "The dipolar part is summed over the spin density of the run without spin–orbit coupling. It leaves out each atom's field on itself, taking an atom to be all the points that lie nearest to it. With touching spheres as the atoms, it would be +0.00 meV per magnetic atom, in place of +0.01.", "In its projected form, r²SCAN sees the spin density only along the direction that is being tested, so a tilt of the spins away from that direction has no exchange field.", "The finest k-mesh has 1,440 points, with a smearing of 0.05 eV. The directions are compared by their free energies at that smearing. The PAW data and the cutoff, of 627 eV, are the defaults of the DFT code.", "The anisotropy is for 0 K, and includes the dipolar energy. We haven't tested the orbital moments against measurements. The anisotropy belongs to the distorted crystal, and can be quite different in space group I4/mmm, with which the relaxation began.", "The remaining notes are on the crystal's structure and ground state.", "The crystal's relaxation began in space group I4/mmm with 5 atoms in the primitive cell, and didn't keep that symmetry.", "Another structure of this formula, one built by analogy with a form of CrF₄, in space group C2/c, lies 28 meV per atom below the crystal.", "The gap in r²SCAN+U+rVV10 may be too narrow, but a U on Mo or W can also open a gap in a crystal that is really a metal."]}, "run_times": {"this_property": ["r²SCAN single point, 2 runs (10 atoms, spin-polarised): 3 s (180 k-points) and 4 s (64 k-points) on 16 vCPUs (Intel Xeon).", "NumPy and SciPy, dipolar sum over the spin density: 2 s on 16 vCPUs (Intel Xeon).", "r²SCAN single point with force-theorem magnetic anisotropy, continued from the converged state (10 atoms, 180 k-points, 1,440-point k-mesh for the non-self-consistent bands, spin-polarised): 28 s on 16 vCPUs (Intel Xeon).", "r²SCAN+SOC single point, 3 runs (10 atoms, 1,440 k-points, non-collinear): 58 to 77 s each on 16 vCPUs (Intel Xeon), summing to 3.3 min.", "Together these used 62 vCPU-minutes."]}}